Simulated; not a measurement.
{"series": "Core levels after adsorption of Cl2 on monoclinic HfO₂(001)", "what_changes": "how the surface is ended", "about": "These values are gathered from the members' own records, and the series may have further members that aren't given here. A pair of members is compared in the methods that have both. The methods disagree on it if two put it in opposite orders, each by more than any stated margin, and it's otherwise too close to tell if one is within that margin. Signs are counted likewise. A percentage is null where the mean size is within the margin. Agreement between methods doesn't show that they're right.", "quantities": [{"quantity": "Cl 2p3/2 binding energy from the clean face's vacuum level, in eV", "methods_and_checks": ["Plane-wave PAW DFT in VASP 6.6.1, as the difference of total energies with and without a core hole, corrected on a surface for the hole's periodic images. Each functional takes the same structure, which r²SCAN+rVV10 in our DFT code relaxed, mostly from a learned potential's proposal. Each element's binding energies are tied to one measured line, so the functionals' agreement on their size shows little, and it's their changes between members that test them. The runs have a frozen core, and on our test molecules r²SCAN's 2p shifts of Al, Si, P and S were on average 6 to 7% larger than all-electron PySCF's, by up to 0.6 eV, and some metals' were off by as large a share or more. A small shift whose initial- and final-state parts nearly cancel can be off by a larger one. A member with unlike atoms of an element gives the sort that its note names. Unless the quantity names an element, that atom can be of another element from one member to the next, as the one that binds comes first. Outside metals each face has its own zero, its vacuum level, so a change of binding energy between faces includes that of their potentials, and spectra wouldn't show it as it stands. Members can differ in their site and coverage, and their own records have the known errors."], "members": [{"member": "bare monoclinic HfO₂(001)", "note": "2p3/2 of Cl in Cl2, bonded to Cl, and to O and Hf of the surface; its own record has a doubt; its sort is unchecked against measurements. Its energy was slow to settle, probably as electrons drifted into a level that the hole pulls down, so every functional's value may include some or all of that transfer.", "r²SCAN": 206.55, "HSE06": 206.83, "PBEsol": 206.47}, {"member": "fluorinated monoclinic HfO₂(001), with 7.6 bridging F per nm²", "note": "2p3/2 of Cl in Cl2, bonded to Cl, and to Hf of the surface; its own record has a doubt; its sort is unchecked against measurements. Its energy was slow to settle, probably as electrons drifted into a level that the hole pulls down, so every functional's value may include some or all of that transfer. Its values, but for PBEsol's, are from a second start, which stops sooner, with less transfer of electrons, and where a transfer is real the first may be the better.", "HSE06": 207.13, "PBEsol": 206.77}, {"member": "aminated monoclinic HfO₂(001), with 3.8 bridging NH₂ and 3.8 bridging OH per nm²", "note": "2p3/2 of Cl in Cl2, bonded to Cl, and to N and Hf of the surface; its own record has a doubt; its sort is unchecked against measurements. Its energy was slow to settle, probably as electrons drifted into a level that the hole pulls down, so every functional's value may include some or all of that transfer.", "r²SCAN": 204.32, "HSE06": 204.51, "PBEsol": 204.3}, {"member": "hydroxylated monoclinic HfO₂(001), with 7.6 bridging OH per nm²", "note": "2p3/2 of Cl in Cl2, bonded to Cl, and to Hf of the surface; its own record has a doubt; its sort is unchecked against measurements. Its energy was slow to settle, probably as electrons drifted into a level that the hole pulls down, so every functional's value may include some or all of that transfer. Its values, but for PBEsol's, are from a second start, which stops sooner, with less transfer of electrons, and where a transfer is real the first may be the better.", "HSE06": 206.15, "PBEsol": 205.77}]}, {"quantity": "shift from free Cl2's Cl bonded to Cl, in eV", "methods_and_checks": ["Plane-wave PAW DFT in VASP 6.6.1, as the difference of total energies with and without a core hole, corrected on a surface for the hole's periodic images. Each functional takes the same structure, which r²SCAN+rVV10 in our DFT code relaxed, mostly from a learned potential's proposal. Each element's binding energies are tied to one measured line, so the functionals' agreement on their size shows little, and it's their changes between members that test them. The runs have a frozen core, and on our test molecules r²SCAN's 2p shifts of Al, Si, P and S were on average 6 to 7% larger than all-electron PySCF's, by up to 0.6 eV, and some metals' were off by as large a share or more. A small shift whose initial- and final-state parts nearly cancel can be off by a larger one. A member with unlike atoms of an element gives the sort that its note names. Unless the quantity names an element, that atom can be of another element from one member to the next, as the one that binds comes first. Outside metals each face has its own zero, its vacuum level, so a change of binding energy between faces includes that of their potentials, and spectra wouldn't show it as it stands. Members can differ in their site and coverage, and their own records have the known errors."], "members": [{"member": "bare monoclinic HfO₂(001)", "note": "2p3/2 of Cl in Cl2, bonded to Cl, and to O and Hf of the surface; counted from free Cl2's Cl bonded to Cl; its own record has a doubt; its sort is unchecked against measurements. Its energy was slow to settle, probably as electrons drifted into a level that the hole pulls down, so every functional's value may include some or all of that transfer.", "r²SCAN": -1.37, "HSE06": -1.06, "PBEsol": -1.44}, {"member": "fluorinated monoclinic HfO₂(001), with 7.6 bridging F per nm²", "note": "2p3/2 of Cl in Cl2, bonded to Cl, and to Hf of the surface; counted from free Cl2's Cl bonded to Cl; its own record has a doubt; its sort is unchecked against measurements. Its energy was slow to settle, probably as electrons drifted into a level that the hole pulls down, so every functional's value may include some or all of that transfer. Its values, but for PBEsol's, are from a second start, which stops sooner, with less transfer of electrons, and where a transfer is real the first may be the better.", "HSE06": -0.76, "PBEsol": -1.14}, {"member": "aminated monoclinic HfO₂(001), with 3.8 bridging NH₂ and 3.8 bridging OH per nm²", "note": "2p3/2 of Cl in Cl2, bonded to Cl, and to N and Hf of the surface; counted from free Cl2's Cl bonded to Cl; its own record has a doubt; its sort is unchecked against measurements. Its energy was slow to settle, probably as electrons drifted into a level that the hole pulls down, so every functional's value may include some or all of that transfer.", "r²SCAN": -3.6, "HSE06": -3.39, "PBEsol": -3.61}, {"member": "hydroxylated monoclinic HfO₂(001), with 7.6 bridging OH per nm²", "note": "2p3/2 of Cl in Cl2, bonded to Cl, and to Hf of the surface; counted from free Cl2's Cl bonded to Cl; its own record has a doubt; its sort is unchecked against measurements. Its energy was slow to settle, probably as electrons drifted into a level that the hole pulls down, so every functional's value may include some or all of that transfer. Its values, but for PBEsol's, are from a second start, which stops sooner, with less transfer of electrons, and where a transfer is real the first may be the better.", "HSE06": -1.75, "PBEsol": -2.14}]}, {"quantity": "shift from the substrate's own line, of a surface atom that the species has changed, in eV", "methods_and_checks": ["Plane-wave PAW DFT in VASP 6.6.1, as the difference of total energies with and without a core hole, corrected on a surface for the hole's periodic images. Each functional takes the same structure, which r²SCAN+rVV10 in our DFT code relaxed, mostly from a learned potential's proposal. Each element's binding energies are tied to one measured line, so the functionals' agreement on their size shows little, and it's their changes between members that test them. The runs have a frozen core, and on our test molecules r²SCAN's 2p shifts of Al, Si, P and S were on average 6 to 7% larger than all-electron PySCF's, by up to 0.6 eV, and some metals' were off by as large a share or more. A small shift whose initial- and final-state parts nearly cancel can be off by a larger one. A member with unlike atoms of an element gives the sort that its note names. Unless the quantity names an element, that atom can be of another element from one member to the next, as the one that binds comes first. Outside metals each face has its own zero, its vacuum level, so a change of binding energy between faces includes that of their potentials, and spectra wouldn't show it as it stands. Members can differ in their site and coverage, and their own records have the known errors."], "members": [{"member": "bare monoclinic HfO₂(001)", "note": "4f7/2 of surface Hf bonded to 4 O, and to 2 Cl of the species; its own record has a doubt; its sort is unchecked against measurements", "r²SCAN": 0.18, "HSE06": 0.19, "PBEsol": 0.18}, {"member": "fluorinated monoclinic HfO₂(001), with 7.6 bridging F per nm²", "note": "4f7/2 of surface Hf bonded to 4 O and 2 F, and to Cl of the species; its sort is unchecked against measurements", "r²SCAN": 0.14, "HSE06": 0.15, "PBEsol": 0.13}, {"member": "aminated monoclinic HfO₂(001), with 3.8 bridging NH₂ and 3.8 bridging OH per nm²", "note": "4f7/2 of surface Hf bonded to 5 O and N, and to Cl of the species; its sort is unchecked against measurements", "r²SCAN": -0.12, "HSE06": -0.13, "PBEsol": -0.12}, {"member": "hydroxylated monoclinic HfO₂(001), with 7.6 bridging OH per nm²", "note": "4f7/2 of surface Hf bonded to 6 O, and to Cl of the species; its sort is unchecked against measurements", "r²SCAN": 0.06, "HSE06": 0.07, "PBEsol": 0.06}], "agreement": {"margin": 0.1, "all methods": {"on_each_member's_sign": {"agree": 3, "disagree": 0, "too_close_to_tell": 1}, "on_each_pair's_order": {"agree": 4, "disagree": 0, "too_close_to_tell": 2}}, "HSE06 against r²SCAN": {"on_each_member's_sign": {"agree": 3, "disagree": 0, "too_close_to_tell": 1}, "on_each_pair's_order": {"agree": 4, "disagree": 0, "too_close_to_tell": 2}, "mean_difference": 0.005, "mean_absolute_difference_as_percent_of_the_mean_size": 8.0, "mean_absolute_difference_in_changes_between_members_as_percent_of_their_mean_size": 6.1}, "PBEsol against r²SCAN": {"on_each_member's_sign": {"agree": 3, "disagree": 0, "too_close_to_tell": 1}, "on_each_pair's_order": {"agree": 4, "disagree": 0, "too_close_to_tell": 2}, "mean_difference": -0.0025, "mean_absolute_difference_as_percent_of_the_mean_size": 2.0, "mean_absolute_difference_in_changes_between_members_as_percent_of_their_mean_size": 3.1}}}]}